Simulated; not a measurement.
{"formula": "C8H16CaO9P2", "space_group": "C2/c", "property": "relaxed structure and formation energy", "method": {"name": "r²SCAN+rVV10", "program": "dft", "known_error": "On molecular and organic crystals with hydrogen in our tests, none with a Hubbard U, it put 14 formation energies 0.1 eV per atom below their measured enthalpies, and made volumes 5% too small, on average. Its competing phases and elements may have used any of our builds. Put on one zero, their energies agreed within 0.13 meV per atom in nine of ten, but about one magnetic run in fifty ended in another state."}, "notes": ["The hull is built from a list of measured and predicted phases of these elements, in the same method. Most of those were relaxed by a learned potential and then loosely by DFT, which in a few left the potential's cell as it was.", "The formation energy leaves out zero-point energy, which matters with so much hydrogen.", "An organic compound can lie far above the hull and still keep, since its bonds change only over high barriers.", "The groups are judged by their atoms' distances, and leave out bonds to metals.", "A label such as H1 counts that element's sites, in the structure's order.", "Our list of phases has no other structure of this formula, so none was compared.", "The gap in r²SCAN+rVV10 is typically 20 to 30% too narrow, by our tests."], "structure": {"cell": {"a": 22.361, "b": 7.03, "c": 9.056, "beta": 104.18}, "sites": [["Ca", "4e", 0, 0.2193, 0.25], ["H", "8f", 0.0118, 0.2065, 0.6765], ["H", "8f", 0.0716, 0.0248, 0.576], ["H", "8f", 0.0882, 0.1902, 0.0616], ["H", "8f", 0.0875, 0.4494, 0.8701], ["H", "8f", 0.1601, 0.2165, 0.7618], ["H", "8f", 0.182, -0.0002, 0.5611], ["H", "8f", 0.1883, 0.4523, 0.7767], ["H", "8f", 0.2516, 0.073, 0.8942], ["C", "8f", 0.1684, 0.3401, 0.6959], ["C", "8f", 0.2106, 0.2918, 0.5956], ["C", "8f", 0.2116, 0.1102, 0.5339], ["C", "8f", 0.2494, 0.4306, 0.56], ["P", "8f", 0.093, 0.4216, 0.5938], ["O", "4e", 0, 0.8763, 0.25], ["O", "8f", 0.0574, 0.2596, 0.5021], ["O", "8f", 0.0619, 0.4925, 0.2099], ["O", "8f", 0.0767, 0.0972, 0.1293], ["O", "8f", 0.1038, 0.4152, 0.9834]], "relaxed_in": "r²SCAN+rVV10", "before_relaxation": {"source": "a measured one from the Crystallography Open Database", "space_group": "C2/c", "cell": {"a": 22.64, "b": 7.084, "c": 9.111, "beta": 103.86}, "sites": [["Ca", "4e", 0, 0.2254, 0.25], ["H", "8f", 0.0106, 0.188, 0.688], ["H", "8f", 0.0727, 0.011, 0.58], ["H", "8f", 0.0859, 0.178, 0.07], ["H", "8f", 0.0905, 0.437, 0.891], ["H", "8f", 0.1631, 0.2318, 0.753], ["H", "8f", 0.1842, 0.0205, 0.5521], ["H", "8f", 0.1862, 0.4455, 0.7614], ["H", "8f", 0.25, 0.0518, 0.8995], ["C", "8f", 0.1675, 0.3435, 0.6912], ["C", "8f", 0.2101, 0.294, 0.5925], ["C", "8f", 0.2109, 0.1149, 0.5314], ["C", "8f", 0.2498, 0.4282, 0.5598], ["P", "8f", 0.093, 0.4188, 0.5903], ["O", "4e", 0, 0.8819, 0.25], ["O", "8f", 0.0593, 0.2581, 0.4982], ["O", "8f", 0.0618, 0.4996, 0.2054], ["O", "8f", 0.0756, 0.1009, 0.1289], ["O", "8f", 0.1034, 0.4176, 0.9827]]}}, "values": {"formation_energy_eV_per_atom": -0.983, "energy_above_hull_meV_per_atom": 79, "cohesive_energy_eV_per_atom": 4.7, "band_gap_eV": 4.37, "gap_is_direct": true, "least_direct_gap_eV": 4.37, "density_g_per_cm3": 1.72, "volume_Å3_per_atom": 9.58, "magnetic_order": "none", "covalent_groups_of_non_metals_per_formula_unit": {"H2O": 3, "C8H10O6P2": 1}, "dimensions_of_bonding": 3, "is_polar": false, "nearest_neighbours_Å": {"H–O": 0.97, "H–C": 1.09, "C–C": 1.39, "P–O": 1.52, "Ca–O": 2.35}, "neighbours": {"Ca": "7 O (2 at 2.35, 3 at 2.41 and 2 at 2.45 Å) [distorted CaO₇ pentagonal bipyramid]", "H1": "1 O at 0.97 Å, facing 1 O at 2.11 Å (O–H···O 152°)", "H2 and H3": "1 O at 0.97 to 0.98 Å, facing 1 O at 1.78 to 1.80 Å (O–H···O 161 to 171°)", "H4": "1 O at 1.03 Å, facing 1 O at 1.48 Å (O–H···O 177°)", "H5, H6, H7 and H8": "1 C at 1.09 to 1.10 Å", "C1": "2 H at 1.09 and 1.10 Å (108° apart), 1 C at 1.50 Å and 1 P at 1.81 Å (C–C–P 114°)", "C2": "3 C (2 at 1.40 and 1 at 1.50 Å)", "C3 and C4": "1 H at 1.09 Å and 2 C at 1.39 to 1.40 Å (C–C–C 121°)", "P": "3 O (2 at 1.52 and 1 at 1.58 Å) and 1 C at 1.81 Å", "O1 and O4": "2 H at 0.97 to 0.98 Å (106 to 107° apart) and 1 Ca at 2.41 Å", "O2": "1 P at 1.52 Å and 1 Ca at 2.35 Å", "O3": "1 H at 1.48 Å (bonded to another atom), 1 P at 1.52 Å and 1 Ca at 2.45 Å", "O5": "1 H at 1.03 Å and 1 P at 1.58 Å"}, "lowest_mixture_of_other_formulas": [{"formula": "CaH4P2O8", "space_group": "P-1", "share_of_atoms": 0.417, "formation_energy_eV_per_atom": -2.12, "structure_is_from": "the Materials Project"}, {"formula": "CH4", "space_group": "I-43m", "share_of_atoms": 0.347, "formation_energy_eV_per_atom": -0.258, "structure_is_from": "the Materials Project"}, {"formula": "C", "share_of_atoms": 0.153}, {"formula": "H2O", "space_group": "R-3", "share_of_atoms": 0.083, "formation_energy_eV_per_atom": -1.067, "structure_is_from": "the Materials Project"}], "energy_above_that_mixture_meV_per_atom": 79}, "measured": ["Measured at 180 K: a = 22.640 Å, b = 7.084 Å, c = 9.111 Å and β = 103.86° (Shi et al., Inorganic chemistry, 2015; COD 4346529). The relaxed volume is 2.7% smaller. In the measured cell, the relaxed fractional coordinates put every atom but H within 0.07 Å of its measured place, and every H within 0.21 Å. A measured place of H is often rough, above all where it was found with X-rays, which hardly see H and put it too near the atom that it is bonded to."], "notes_on_the_results": {"notes": ["DFT reaches this structure both by itself and after a learned potential has taken the relaxation's first steps. No distortion of lower symmetry was looked for, except any that an order of spins or orbitals brings, so the crystal may be unstable against one.", "Through its 7 O, Ca shares corners with 4 P. Through its 1 C and 3 O, P shares corners with 2 Ca.", "The formation energy is relative to fcc Ca, H₂ molecules, graphite, black P (measured enthalpies usually start from red P or else from white P, which lies higher) and O₂ molecules.", "No moments survive from a start with parallel spins.", "The band gap is direct, at Γ. The conduction bands are as low at the zone-boundary point k = (1, 0, 0), to within 0.01 eV. Here k is in the reciprocal axes of the conventional cell."]}, "run_times": {"relaxation_and_ground_state": ["The learned potential PET-MAD, first guess at the structure, which DFT may not use (72 atoms): 32 s on 4 vCPUs (AMD EPYC).", "r²SCAN+rVV10 single point, 3 runs (72 atoms): from 14 s (15 k-points, spin-polarised) to 19 s (72 k-points) on 16 vCPUs (AMD EPYC), summing to 49 s.", "r²SCAN+rVV10 relaxation, 2 runs (72 atoms): 21 s (9 k-points, 10 steps) and 26 s (15 k-points, 11 steps) on 16 vCPUs (AMD EPYC).", "r²SCAN+rVV10 single point with band energies, 2 runs (72 atoms, 16 k-points): 12 s (bands at 11 k-points) and 32 s (bands at 51 k-points) on 16 vCPUs (AMD EPYC).", "Together these used 39 vCPU-minutes."]}}